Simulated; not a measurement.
{"series": "Scattering at the faces of Cu (fcc), with one adsorbed Al in the cell", "what_changes": "the face", "about": "These values are gathered from the members' own records, and the series may have further members that aren't given here. A pair of members is compared in the methods that have both. The methods disagree on it if two put it in opposite orders, each by more than any stated margin, and it's otherwise too close to tell if one is within that margin. Signs are counted likewise. A percentage is null where the mean size is within the margin. Agreement between methods doesn't show that they're right.", "quantities": [{"quantity": "the defect's cross-section, in Å²", "methods_and_checks": ["Plane-wave PAW DFT in the DFT code gave the probabilities with which the face reflects each Bloch state at the Fermi level of a half-infinite crystal into each other one. Boltzmann's equation then gave what that costs a current along the face, with the crystal's own band velocities and one mean free path for all states. Nothing is fitted. Structures were relaxed in r²SCAN (with rVV10 under a sheet), in cells about 1 nm wide, but for steps and ordered layers. A learned potential first relaxed any defects and roughness, and annealed or melted any cover that was laid at random, which may have ordered. All methods share those structures. Faces and their endings were chosen by their geometry, and not by their energies. drift_lost is 0 for a face that keeps every electron's velocity along it, and 1 for a diffuse one, and it passes 1 where electrons are turned back. One minus it is the specularity that gives a thick film the same resistivity under Fuchs' boundary condition on this crystal's own Fermi surface. That isn't the one that the free-electron formula would fit, nor the share that keeps its wavevector. The added resistivity times the thickness is for one such face on a film that is much thicker than the mean free path, and doesn't depend on that path. Both are means over the current's directions in the face, unless one is named. A point defect's cross-section is the rise in drift_lost over the flat bare face's, times the area for each defect. The atoms are frozen. Left out are roughness on scales beyond the cell, any conduction by surface states or by a covering layer itself, collisions while an electron lingers at the face, and a thin film's own quantised bands. This method missed its lab check. The main method differed from 14 measured rises in resistivity of thin single-crystal films, of 6 elemental metals, by a factor of 1.8 on average (all too low), with a guessed roughness or cover and the other face diffuse. In the one magnet it was over fourfold too low. It differed from 12 measured effects of covering or roughening a face by a factor of 2.0 on average, and on differences between one metal's covers did hardly better than predicting none. Nearly all of those measurements are from one laboratory. No compound has a firm check. Earlier calculations of scattering at faces missed too. For adsorbates in eight small cells, a cutoff of 570 eV, a thicker slab and a denser self-consistent mesh each moved drift_lost by at most 1.5%, four times the summed k-points by at most 3% (but one bare face's by 7%), and a deeper and finer relaxation by at most 6%. Cells 1.5 times as wide moved it by at most 3% for four rough faces and by +13% for an oxidised one, and raised four lone adsorbates' cross-sections by 0 to 23%. A smearing of 0.2 eV can itself change a face's reflections. Quantum wave packets, in tight-binding models fitted to DFT, were run on wide unrelaxed films 4 to 10 nm thick, with a lifetime of 15 fs. Their rise over the bulk's resistivity was the following multiple of this model's for the same finite film: 1.07 to 1.4 for rough Cu(111) and Cu(100), 1.4 to 1.6 for rough Rh(111), 1.6 to 2.4 for rough Mo(100), 0.8 to 0.9 for flat Cu(111), 1.2 to 1.3 for flat Rh(111), and 1.6 to 1.9 for flat Mo(100). On flat Cu(100) they gave a rise of 2 to 4%, where this model gives under 0.5%."], "members": [{"member": "Cu(111)", "note": "It has one in each 89 Å².", "r²SCAN": 20.5, "PBEsol": 20.2, "LAK": 20.2}, {"member": "Cu(100)", "note": "It has one in each 102 Å².", "r²SCAN": 33.9, "PBEsol": 32.3, "LAK": 34.1}, {"member": "Cu(110)", "note": "It has one in each 108 Å².", "r²SCAN": 25.4, "PBEsol": 24.3, "LAK": 25.9}], "agreement": {"margin": 1.5, "all methods": {"on_each_member's_sign": {"agree": 3, "disagree": 0}, "on_each_pair's_order": {"agree": 3, "disagree": 0}}, "PBEsol against r²SCAN": {"on_each_member's_sign": {"agree": 3, "disagree": 0}, "on_each_pair's_order": {"agree": 3, "disagree": 0}, "mean_difference": -1.0, "mean_absolute_difference_as_percent_of_the_mean_size": 3.8, "mean_absolute_difference_in_changes_between_members_as_percent_of_their_mean_size": 9.7}, "LAK against r²SCAN": {"on_each_member's_sign": {"agree": 3, "disagree": 0}, "on_each_pair's_order": {"agree": 3, "disagree": 0}, "mean_difference": 0.133, "mean_absolute_difference_as_percent_of_the_mean_size": 1.3, "mean_absolute_difference_in_changes_between_members_as_percent_of_their_mean_size": 6.0}}}, {"quantity": "the rise in resistivity times thickness for one defect on each nm², in µΩ cm nm", "methods_and_checks": ["Plane-wave PAW DFT in the DFT code gave the probabilities with which the face reflects each Bloch state at the Fermi level of a half-infinite crystal into each other one. Boltzmann's equation then gave what that costs a current along the face, with the crystal's own band velocities and one mean free path for all states. Nothing is fitted. Structures were relaxed in r²SCAN (with rVV10 under a sheet), in cells about 1 nm wide, but for steps and ordered layers. A learned potential first relaxed any defects and roughness, and annealed or melted any cover that was laid at random, which may have ordered. All methods share those structures. Faces and their endings were chosen by their geometry, and not by their energies. drift_lost is 0 for a face that keeps every electron's velocity along it, and 1 for a diffuse one, and it passes 1 where electrons are turned back. One minus it is the specularity that gives a thick film the same resistivity under Fuchs' boundary condition on this crystal's own Fermi surface. That isn't the one that the free-electron formula would fit, nor the share that keeps its wavevector. The added resistivity times the thickness is for one such face on a film that is much thicker than the mean free path, and doesn't depend on that path. Both are means over the current's directions in the face, unless one is named. A point defect's cross-section is the rise in drift_lost over the flat bare face's, times the area for each defect. The atoms are frozen. Left out are roughness on scales beyond the cell, any conduction by surface states or by a covering layer itself, collisions while an electron lingers at the face, and a thin film's own quantised bands. This method missed its lab check. The main method differed from 14 measured rises in resistivity of thin single-crystal films, of 6 elemental metals, by a factor of 1.8 on average (all too low), with a guessed roughness or cover and the other face diffuse. In the one magnet it was over fourfold too low. It differed from 12 measured effects of covering or roughening a face by a factor of 2.0 on average, and on differences between one metal's covers did hardly better than predicting none. Nearly all of those measurements are from one laboratory. No compound has a firm check. Earlier calculations of scattering at faces missed too. For adsorbates in eight small cells, a cutoff of 570 eV, a thicker slab and a denser self-consistent mesh each moved drift_lost by at most 1.5%, four times the summed k-points by at most 3% (but one bare face's by 7%), and a deeper and finer relaxation by at most 6%. Cells 1.5 times as wide moved it by at most 3% for four rough faces and by +13% for an oxidised one, and raised four lone adsorbates' cross-sections by 0 to 23%. A smearing of 0.2 eV can itself change a face's reflections. Quantum wave packets, in tight-binding models fitted to DFT, were run on wide unrelaxed films 4 to 10 nm thick, with a lifetime of 15 fs. Their rise over the bulk's resistivity was the following multiple of this model's for the same finite film: 1.07 to 1.4 for rough Cu(111) and Cu(100), 1.4 to 1.6 for rough Rh(111), 1.6 to 2.4 for rough Mo(100), 0.8 to 0.9 for flat Cu(111), 1.2 to 1.3 for flat Rh(111), and 1.6 to 1.9 for flat Mo(100). On flat Cu(100) they gave a rise of 2 to 4%, where this model gives under 0.5%."], "members": [{"member": "Cu(111)", "note": "It has one in each 89 Å².", "r²SCAN": 2.4, "PBEsol": 2.34, "LAK": 2.37}, {"member": "Cu(100)", "note": "It has one in each 102 Å².", "r²SCAN": 3.87, "PBEsol": 3.7, "LAK": 3.89}, {"member": "Cu(110)", "note": "It has one in each 108 Å².", "r²SCAN": 3.34, "PBEsol": 3.18, "LAK": 3.41}], "agreement": {"margin": 0.2, "all methods": {"on_each_member's_sign": {"agree": 3, "disagree": 0}, "on_each_pair's_order": {"agree": 3, "disagree": 0}}, "PBEsol against r²SCAN": {"on_each_member's_sign": {"agree": 3, "disagree": 0}, "on_each_pair's_order": {"agree": 3, "disagree": 0}, "mean_difference": -0.13, "mean_absolute_difference_as_percent_of_the_mean_size": 4.1, "mean_absolute_difference_in_changes_between_members_as_percent_of_their_mean_size": 7.5}, "LAK against r²SCAN": {"on_each_member's_sign": {"agree": 3, "disagree": 0}, "on_each_pair's_order": {"agree": 3, "disagree": 0}, "mean_difference": 0.02, "mean_absolute_difference_as_percent_of_the_mean_size": 1.2, "mean_absolute_difference_in_changes_between_members_as_percent_of_their_mean_size": 6.8}}}]}